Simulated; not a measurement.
{"material": "amorphous SiO₂/largely crystalline HfO₂ with an oxide layer of 50% Al and 50% Dy, at 3.6×10¹⁴ cations/cm²", "family": "thinner and thicker dipole layers between amorphous silica and largely crystalline hafnia", "design": {"dopant": "Al", "codopant": "Dy", "share": 50, "cations": 4}, "added_cations_1e14_per_cm2": {"Al": 1.81, "Dy": 1.81}, "method": "Learned potentials made this structure. NEP89 quenched the two films, and PET-MAD relaxed them, and then, with every mass set to 25 u, melted the middle of the stack at 5000 K, held it at 3200 K for 4.5 ps, cooled it to 1400 K in 9 ps and then to 100 K, and relaxed it. r²SCAN in our DFT code at 500 eV (PAW, Γ point, dipole correction) then relaxed it for up to 12 steps, towards 0.12 eV/Å. Atoms tagged 0 stayed where the potentials put them, and those tagged 2 moved as one body. The undoped stacks' and crystalline oxides' values were calculated beforehand in our DFT code, with the same PAW files. A threshold shift is the vacuum step of a blank, which is the same stack with a layer of HfO₂, less this stack's. The learned potential is poor for open 4f shells, so it melted Y in place of Dy, and only the DFT relaxation tells the two apart. There Dy is trivalent, with its 4f electrons held in the core, so their levels are left out of the gap. The blank's layer has as many cations as this one. What HSE06 adds to the blank is taken from a blank with eight. No cell was tested for whether bonds still join the silica to the hafnia.", "check_against_measurements": "At this dose the method failed its check. With La, Al and Y, mean shifts from the blank were 0.165 V off, where predicting no shift gives 0.166, though the three came out in the measured order. From the stack with no layer, which wasn't the check's zero, they were 0.05 V off. The measured values were interpolated or scaled from other doses, and the other elements and quantities are unchecked at this one. Measured with Al alone, in other stacks: +40 mV for each 10¹⁴/cm² (Suarez-Segovia et al., IEEE Electron Device Letters), and +0.12 V for 0.56 nm of its oxide (Zheng et al., IEEE Transactions on Electron Devices, 2022). Measured with Dy alone, in other stacks: about −0.25 V from a 1 nm cap, of which an unknown share reached the interface (Van Elshocht et al., Journal of Vacuum Science and Technology B 27, 209, 2009).", "limits": "There is no silicon channel, gate metal or fixed charge, and the layer was put at the interface by hand. The potentials have no explicit long-range electrostatics. PET-MAD's energies favour large dipoles more than r²SCAN's do, so it probably exaggerates differences between layers. The slab's free faces can set its gap. The melt's height is fixed by an assumed volume for each oxide, which the added thickness mostly repeats.", "note": "This is one small glass. Its step scatters from glass to glass by 0.6 to 1.2 V, depending on the layer, so only the mean of many is a prediction. A state's shares are as our DFT code divides it among the atoms, and another division would give other shares.", "caution": "Some of these results are doubtful; see the notes after them.", "zero_of_the_shifts": "The blank only adds HfO₂ to HfO₂, which should shift nothing, yet its vacuum step lies 0.21 ± 0.05 V from that of the stack with no layer, for an unknown cause. So the zero of these shifts is unsure by about that much, and those from the blank were mostly more negative than the measured ones. This layer's mean shift is negative from the blank and positive from the stack with no layer, so the calculation doesn't show which way it moves a threshold.", "threshold_shift_of_all_cells_V": {"mean": -0.112, "standard_error": 0.088, "cells": 124, "mean_from_the_stack_with_no_layer": 0.103}, "r2SCAN": {"vacuum_step_hafnia_less_silica_eV": -0.736, "slab_gap_eV": 4.194, "highest_filled_state_shares": {"O": 0.96, "Si": 0.0, "Hf": 0.04, "Dy": 0.0, "Al": 0.0}, "lowest_empty_state_shares": {"O": 0.4, "Si": 0.01, "Hf": 0.56, "Dy": 0.01, "Al": 0.01}, "threshold_shift_V": -0.835, "largest_force_left_eV_per_angstrom": 0.116, "dopants": {"Al": {"effective_coordination_number": 3.95, "oxygen_bond_angstrom": 1.794, "share_of_its_oxygens_on_Si": 0.67, "share_of_its_oxygens_on_Hf": 0.56}, "Dy": {"effective_coordination_number": 5.39, "oxygen_bond_angstrom": 2.297, "share_of_its_oxygens_on_Si": 0.42, "share_of_its_oxygens_on_Hf": 0.75}}, "Si_O_Si_bridges": 43, "oxygens_on_one_Si": 10, "O_O_bonds": 0}, "structure_from_the_learned_potentials": {"cell_angstrom": [10.5, 10.5, 28.0], "elements": "O O O O O Si Si O O O O O O O Si O O Si O O O Si Si Si Si O O Si O O O Si O Si O O O O O O O Si O O O Si O Si O O Si Si O O Si O Si O O Si Si O O O Si O Si O O Si O Si Hf Hf Hf Hf Hf O O O O Hf O O Hf O Hf Hf Hf O O O O Hf O Hf O O O O O O O O O O O O O O O Hf Hf O Hf O Hf O O O Hf O Hf O O O O Hf O Hf O Hf Hf Hf O O O O O O O O O Hf O O O O O Dy Al O Dy Al", "tags": "1110111100111110000111101000101100000110110110000100000100101100011000012121212121222121221112221112222122112112122122121111221111112122122122111111111111", "positions_angstrom": [[4.075, 8.896, 12.336], [2.471, 7.739, 10.644], [1.944, 4.622, 10.304], [6.349, 4.383, 5.93], [6.849, 8.966, 9.439], [3.565, 7.49, 11.808], [3.386, 5.235, 13.71], [4.784, 6.525, 11.348], [3.03, 7.819, 6.282], [0.044, 4.913, 8.66], [10.335, 0.207, 10.256], [0.376, 4.0, 12.674], [8.062, 10.147, 11.472], [6.899, 4.965, 11.503], [2.97, 1.286, 11.037], [4.617, 9.996, 6.45], [5.6, 1.878, 5.936], [1.66, 4.864, 8.716], [2.139, 3.711, 7.684], [2.944, 6.722, 13.142], [7.298, 7.55, 11.573], [7.562, 3.503, 11.033], [2.483, 8.982, 9.592], [7.954, 4.515, 6.194], [6.334, 6.378, 10.965], [3.749, 8.804, 8.631], [10.024, 2.492, 7.616], [2.183, 3.877, 6.063], [6.41, 2.752, 10.212], [4.959, 3.397, 8.009], [1.686, 2.226, 11.278], [1.658, 3.797, 11.721], [3.728, 3.622, 5.633], [8.817, 10.15, 6.33], [9.662, 0.844, 5.598], [1.021, 2.878, 5.468], [1.15, 9.013, 8.629], [7.682, 3.035, 12.599], [6.458, 6.367, 9.363], [2.187, 6.271, 8.121], [3.055, 4.134, 12.58], [4.02, 1.629, 13.97], [5.723, 0.973, 8.409], [9.334, 8.413, 9.967], [2.578, 10.369, 10.403], [6.803, 7.678, 8.481], [1.872, 5.429, 5.655], [10.202, 9.527, 9.112], [5.679, 7.827, 7.312], [3.678, 1.122, 12.482], [5.149, 3.364, 6.382], [10.038, 2.383, 5.988], [9.385, 9.998, 7.831], [8.171, 4.303, 7.809], [5.798, 0.552, 6.826], [3.937, 2.064, 10.018], [9.48, 3.697, 8.558], [8.848, 3.365, 5.448], [9.705, 1.114, 12.85], [4.233, 8.568, 7.117], [7.893, 8.77, 10.673], [8.912, 3.416, 10.104], [7.244, 10.468, 6.447], [8.555, 5.945, 5.677], [9.135, 7.288, 6.397], [5.266, 2.6, 14.05], [5.266, 2.312, 9.172], [8.223, 7.359, 7.756], [0.26, 7.228, 6.574], [1.817, 6.752, 6.61], [8.934, 8.699, 5.595], [9.662, 10.479, 11.727], [1.056, 1.387, 22.116], [7.963, 3.922, 16.984], [3.65, 3.137, 21.031], [3.04, 8.225, 18.434], [8.898, 6.637, 21.008], [3.798, 7.534, 16.646], [2.534, 4.886, 20.736], [6.991, 8.17, 16.696], [7.779, 4.888, 20.723], [5.182, 4.75, 18.53], [5.021, 3.141, 22.504], [7.463, 10.131, 22.541], [6.315, 1.386, 22.127], [0.381, 0.767, 15.157], [3.651, 6.639, 21.028], [2.867, 3.508, 16.506], [8.896, 10.137, 21.007], [2.207, 3.135, 22.552], [1.035, 1.211, 17.661], [6.608, 5.628, 17.301], [7.96, 10.23, 14.746], [6.316, 4.887, 22.124], [10.265, 3.137, 22.483], [1.06, 4.884, 22.118], [3.578, 1.582, 16.95], [9.503, 5.178, 16.778], [7.6, 4.072, 14.978], [5.06, 1.393, 20.546], [5.061, 8.387, 20.544], [7.464, 6.637, 22.539], [2.206, 6.637, 22.545], [6.168, 0.388, 17.24], [7.78, 8.386, 20.72], [10.307, 1.39, 20.526], [9.058, 6.744, 18.853], [4.307, 4.856, 16.709], [10.308, 8.391, 20.528], [9.934, 8.333, 15.919], [6.342, 3.078, 18.113], [6.317, 8.384, 22.123], [9.842, 9.811, 14.439], [7.464, 3.138, 22.541], [1.059, 8.388, 22.116], [5.293, 8.241, 14.702], [3.649, 10.14, 21.027], [5.02, 10.14, 22.499], [8.97, 10.056, 18.535], [2.205, 10.138, 22.548], [6.317, 9.811, 15.646], [3.971, 6.5, 18.986], [9.733, 1.456, 18.151], [8.95, 2.214, 16.456], [10.266, 6.638, 22.482], [5.02, 6.639, 22.504], [3.854, 3.218, 18.864], [8.788, 8.256, 17.625], [1.79, 9.166, 17.216], [5.384, 6.57, 15.948], [3.836, 10.078, 18.89], [0.118, 5.25, 18.403], [8.897, 3.138, 21.008], [4.934, 1.385, 18.395], [2.532, 1.389, 20.733], [10.308, 4.885, 20.53], [2.442, 5.096, 15.034], [2.535, 8.391, 20.735], [5.058, 4.892, 20.545], [1.352, 3.957, 17.55], [10.264, 10.143, 22.481], [7.779, 1.386, 20.73], [1.35, 6.788, 18.0], [2.051, 0.359, 16.177], [9.152, 3.315, 18.826], [5.045, 5.288, 14.117], [2.706, 2.181, 14.778], [2.245, 9.166, 14.714], [10.234, 9.204, 12.598], [9.549, 2.86, 14.015], [6.402, 3.849, 13.739], [4.495, 0.181, 14.699], [1.581, 7.328, 15.842], [3.867, 9.122, 14.02]]}, "structure_after_r2SCAN": {"cell_angstrom": [10.5, 10.5, 28.0], "elements": "O O O O O Si Si O O O O O O O Si O O Si O O O Si Si Si Si O O Si O O O Si O Si O O O O O O O Si O O O Si O Si O O Si Si O O Si O Si O O Si Si O O O Si O Si O O Si O Si Hf Hf Hf Hf Hf O O O O Hf O O Hf O Hf Hf Hf O O O O Hf O Hf O O O O O O O O O O O O O O O Hf Hf O Hf O Hf O O O Hf O Hf O O O O Hf O Hf O Hf Hf Hf O O O O O O O O O Hf O O O O O Dy Al O Dy Al", "tags": "1110111100111110000111101000101100000110110110000100000100101100011000012121212121222121221112221112222122112112122122121111221111112122122122111111111111", "positions_angstrom": [[4.449, 8.922, 12.123], [2.528, 7.81, 10.694], [2.037, 4.626, 10.269], [6.349, 4.383, 5.93], [6.874, 8.935, 9.487], [3.73, 7.56, 11.747], [3.778, 5.351, 13.615], [4.827, 6.476, 11.229], [3.03, 7.819, 6.282], [0.044, 4.913, 8.66], [10.323, 0.257, 10.176], [0.665, 4.159, 12.707], [8.184, 10.067, 11.556], [6.954, 4.896, 11.544], [3.097, 1.309, 11.054], [4.617, 9.996, 6.45], [5.6, 1.878, 5.936], [1.66, 4.864, 8.716], [2.139, 3.711, 7.684], [3.213, 6.85, 13.158], [7.37, 7.472, 11.573], [7.663, 3.441, 11.006], [2.491, 9.024, 9.604], [7.954, 4.515, 6.194], [6.396, 6.321, 10.947], [3.749, 8.804, 8.631], [10.024, 2.492, 7.616], [2.183, 3.877, 6.063], [6.477, 2.737, 10.194], [4.959, 3.397, 8.009], [1.878, 2.283, 11.425], [1.907, 3.887, 11.74], [3.728, 3.622, 5.633], [8.817, 10.15, 6.33], [9.662, 0.844, 5.598], [1.021, 2.878, 5.468], [1.15, 9.013, 8.629], [7.983, 3.023, 12.522], [6.545, 6.327, 9.348], [2.187, 6.271, 8.121], [3.349, 4.286, 12.478], [4.488, 1.756, 13.799], [5.723, 0.973, 8.409], [9.371, 8.395, 9.964], [2.608, 10.42, 10.409], [6.803, 7.678, 8.481], [1.872, 5.429, 5.655], [10.202, 9.527, 9.112], [5.679, 7.827, 7.312], [3.991, 1.13, 12.39], [5.149, 3.364, 6.382], [10.038, 2.383, 5.988], [9.385, 9.998, 7.831], [8.171, 4.303, 7.809], [5.798, 0.552, 6.826], [3.963, 2.112, 9.976], [9.48, 3.697, 8.558], [8.848, 3.365, 5.448], [9.986, 1.117, 12.762], [4.233, 8.568, 7.117], [7.946, 8.726, 10.707], [8.985, 3.376, 10.077], [7.244, 10.468, 6.447], [8.555, 5.945, 5.677], [9.135, 7.288, 6.397], [5.626, 2.839, 13.765], [5.305, 2.325, 9.165], [8.223, 7.359, 7.756], [0.26, 7.228, 6.574], [1.817, 6.752, 6.61], [8.934, 8.699, 5.595], [9.794, 10.466, 11.687], [1.815, 1.559, 21.89], [8.577, 4.147, 16.764], [4.409, 3.309, 20.805], [3.694, 8.384, 18.222], [9.658, 6.809, 20.782], [4.426, 7.709, 16.41], [3.293, 5.057, 20.51], [7.552, 8.302, 16.481], [8.538, 5.06, 20.498], [5.868, 4.94, 18.304], [5.78, 3.313, 22.279], [8.222, 10.303, 22.315], [7.074, 1.557, 21.902], [0.949, 0.885, 14.975], [4.41, 6.81, 20.803], [3.527, 3.633, 16.429], [9.656, 10.308, 20.781], [2.966, 3.306, 22.326], [1.652, 1.418, 17.455], [7.271, 5.828, 17.107], [8.616, 10.344, 14.722], [7.075, 5.058, 21.899], [11.024, 3.308, 22.257], [1.819, 5.056, 21.892], [4.245, 1.682, 16.758], [10.164, 5.339, 16.55], [8.001, 4.283, 14.787], [5.819, 1.565, 20.32], [5.82, 8.559, 20.318], [8.223, 6.809, 22.313], [2.965, 6.809, 22.319], [6.83, 0.546, 17.009], [8.539, 8.558, 20.494], [11.066, 1.562, 20.3], [9.741, 6.927, 18.63], [4.982, 5.012, 16.489], [11.067, 8.563, 20.302], [10.565, 8.435, 15.786], [7.033, 3.255, 17.908], [7.076, 8.556, 21.897], [10.461, 9.886, 14.305], [8.223, 3.31, 22.315], [1.818, 8.56, 21.89], [5.874, 8.388, 14.442], [4.408, 10.312, 20.802], [5.779, 10.312, 22.274], [9.635, 10.22, 18.301], [2.964, 10.309, 22.323], [6.907, 9.938, 15.444], [4.694, 6.68, 18.752], [10.338, 1.64, 17.894], [9.539, 2.422, 16.203], [11.025, 6.81, 22.256], [5.779, 6.81, 22.278], [4.546, 3.386, 18.612], [9.364, 8.417, 17.425], [2.44, 9.322, 17.031], [5.996, 6.742, 15.727], [4.554, 10.232, 18.671], [0.774, 5.412, 18.182], [9.656, 3.31, 20.782], [5.619, 1.533, 18.179], [3.291, 1.561, 20.507], [11.067, 5.057, 20.304], [2.961, 5.176, 14.997], [3.294, 8.562, 20.509], [5.817, 5.063, 20.319], [2.028, 4.085, 17.474], [11.023, 10.314, 22.256], [8.538, 1.558, 20.504], [2.052, 6.921, 17.795], [2.638, 0.526, 15.997], [9.83, 3.498, 18.592], [5.448, 5.487, 13.902], [3.225, 2.29, 14.68], [2.832, 9.352, 14.521], [10.544, 9.222, 12.436], [9.864, 2.901, 13.903], [6.777, 4.09, 13.538], [5.123, 0.342, 14.464], [2.205, 7.466, 15.645], [4.447, 9.295, 13.799]]}, "notes_on_the_results": {"known_limit": "Where our DFT code holds a lanthanide's 4f shell in the core, it uses pslibrary's PAW files with an added f projector. That projector was set by agreement with VASP, so a repeat in VASP isn't wholly independent. "}, "run_times": ["melt and quench of 2 cells with the learned potential PET-MAD, 64 runs (154 atoms): 1,965 to 4,939 s each on 4 vCPUs (AMD EPYC, Intel Xeon).", "r²SCAN relaxation in our DFT code, 126 runs (154 atoms): 100 to 594 s each on 16 vCPUs (AMD EPYC, Intel Xeon).", "HSE06 single point in our DFT code, 4 runs (154 atoms): 413 to 609 s each on 16 vCPUs (AMD EPYC)."]}